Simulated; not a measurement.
{"film": "amorphous MgAl₂O₄", "guest": "Cd", "charge": "+2", "method": "Plane-wave PAW DFT in our DFT code, at Γ, in fixed periodic cells with one added atom of the guest. Many starts were proposed by a learned potential, and r²SCAN found every structure here, with a cutoff of 330 eV, coarse grids and a held total spin. Energies are single points at those structures, with a free spin and the program's search for lower electronic states, in r²SCAN, r²SCAN+rVV10 and PBEsol at 570 eV, and in HSE06 and DD-PBE0 at 510 eV. (The cutoffs are smooth, and the program's warnings quote their upper ends, 10% higher.) Another method may prefer another site, spin or path than r²SCAN's. DD-PBE0 is PBE0 with 1/ε∞ of exact exchange, here 0.36. A full shell with a wide gap was tested for a magnetic state only in r²SCAN. There is no spin–orbit coupling, and no thermal or zero-point term. A cell's highest filled and lowest empty Kohn–Sham levels are given where they lie at the guest, shifted for its images, which can put them outside the gap.", "cells": "The film is modelled by 6 periodic cells, with no surface, which were chosen from 8 for a low energy and a wide gap. First the learned potential PET-MAD-S 1.6 quenched them from the melt at a median rate of about 60 K/ps, with springs to keep hot anions from pairing. r²SCAN, in an earlier build of our DFT code, then aged each by keeping whichever of over 100 local disturbances lowered it, and r²SCAN+rVV10 relaxed it to zero stress. This record uses 2 of them.", "check_against_measurements": "This film and charge haven't been checked. In the method's main check, which it missed, singly charged ions' barriers in SiO₂ and As₂Se₃ were about a quarter too low. Six looser comparisons were from 56% too low to 31% too high, and four disputed or doubtful measurements were missed by factors of 2 to 9.", "known_errors": "Cells' barriers scatter by a median 21% of their mean. A missed chain leaves a barrier too high, and a missed site too low. Searched twice as hard from another seed, 11 barriers under 2.8 eV moved by a mean of 7% (37% at worst). Higher ones are usually too high: 11 moved by a mean of 12% (39% at worst), mostly downwards. The RPA, at r²SCAN's structures, differed from 113 full shells' barriers by a mean of 4%, and VASP's r²SCAN from 14 barriers by 1%. In cells four times as large, 9 barriers at charge +1 moved by a mean of 1.4%, and 3 other saddles weren't found again. Real films have rarer and deeper traps, and other defects, than a few small cells do.", "film_alone": {"atoms_in_a_cell": {"Al": 30, "Mg": 15, "O": 60}, "density_g_per_cm3": 3.11, "r²SCAN_permittivity_at_Γ_as_a_median_of_three_cells": {"static": 8.49, "optical": 2.79}, "gap_at_Γ_eV": {"r²SCAN": 4.29, "r²SCAN+rVV10": 4.22, "PBEsol": 3.54, "HSE06": 5.33, "DD-PBE0": 7.17}}, "definitions": "A cell's barrier is the highest top on the lowest chain of hops found that takes the guest from its lowest site to a site at least 10 Å away, and counts from the lowest site. The search, in r²SCAN, pulled the guest from the low sites in many directions, ran elastic bands between some of them, converged the saddles that mattered, and relaxed to both sides of each. The other methods were run only at the first site and r²SCAN's one or two highest tops, so they can miss their own highest. It's that atom's own barrier, with no field and no other defect. The charge is the whole cell's, and the barrier has no correction for its images. The film's strain energy is that of its atoms as they stand, with the guest taken away, over the untouched film. Its lasting change compares the last site with the first, each emptied and relaxed. Two of the film's atoms count as bonded up to 0.33 Å over their covalent radii's sum, unless both are Si, Ge, B or P and they share two or more N, O or C neighbours. A bond is listed as broken or made only if their distance also changes by over 0.5 Å, and a metal's contacts with metals, Si or Ge aren't listed.", "this_charge's_mean_energy_over_the_stablest_at_mid-gap_eV": {"r²SCAN": 0.0, "HSE06": 0.0}, "methods_spread_percent_of_r²SCAN's": 12, "methods_agree_on_the_cells'_order": false, "rates": {"about": "log₁₀ of the rate a second of such a move, from each method's mean barrier, with an assumed prefactor of 10¹³ a second, no field, and the film and the charge unchanged. An error of 0.2 eV is 1.5 powers of ten at 400 °C.", "100 °C": {"r²SCAN": -21.0, "r²SCAN+rVV10": -21.2, "PBEsol": -17.0, "HSE06": -19.1, "DD-PBE0": -18.7, "r²SCAN's_slowest_and_fastest_cells": [-22.1, -19.9]}, "400 °C": {"r²SCAN": -5.9, "r²SCAN+rVV10": -5.9, "PBEsol": -3.6, "HSE06": -4.8, "DD-PBE0": -4.6, "r²SCAN's_slowest_and_fastest_cells": [-6.5, -5.2]}}, "by_cell": {"cell 1": {"search": "9 paths that a learned potential proposed, 390 pulls and 18 bands met 94 sites and 44 converged saddles, in 11,679 force calls, of which the last 3,732 gained little or nothing.", "r²SCAN": {"first_site": {"film's_bonds_changed": "none", "neighbours_Å": "O 2.14, O 2.17, O 2.23, O 2.31, O 2.51, Al 2.62", "guest's_Bader_charge_e": 1.24, "cell's_moment_μB": 0, "film's_strain_energy_eV": 1.96, "atoms_within_3.6_Å_of_the_guest_xyz": "O -0.95 -1.01 1.63; O 0.43 2.13 0.07; O -1.85 -0.78 -0.98; O 1.21 -0.68 -1.85; O 2.05 -0.59 1.33; Al 2.46 -0.80 -0.46; Al -0.94 2.46 -1.10; Al -2.19 -1.96 0.69; O -1.47 1.30 -2.31; O -2.37 1.97 0.03; Mg 0.84 -1.83 2.39; O 2.85 0.95 -0.88; Al -3.06 0.44 -0.51; O 1.71 -2.59 -0.45; Al -1.41 -0.45 -2.79; Al 2.21 2.40 -0.16; Al -1.25 0.06 3.03; Al 0.83 -2.52 -2.20; Mg -0.15 3.04 1.75; Mg 1.98 1.12 -2.68; O -1.14 1.78 2.87"}, "highest_top": {"distance_from_the_lowest_site_Å": 6.6, "film's_bonds_changed_since_then": {"broken": {"Al–O": 2, "Mg–O": 2}, "made": {"Al–O": 6, "Mg–O": 3}}, "neighbours_Å": "O 2.01, O 2.11, O 2.20", "guest's_Bader_charge_e": 1.25, "cell's_moment_μB": 0, "film's_strain_energy_eV": 4.75, "atoms_within_3.6_Å_of_the_guest_xyz": "O -1.89 0.64 -0.21; O 1.28 -1.66 0.24; O 2.00 0.65 -0.64; O 0.63 -0.79 -2.53; O -1.59 -0.92 2.03; Al 2.05 -1.15 -1.44; O 0.98 0.21 2.62; Al 1.84 -1.17 1.86; Al 1.45 2.26 -1.20; Al -2.87 -0.84 0.64; Al -1.98 2.33 0.40; O 0.02 2.31 -2.27; Mg -0.62 -3.03 1.31; O -1.00 2.65 1.82; Al -0.60 -0.18 3.32; Mg -2.62 0.53 -2.08; O 1.19 3.25 0.19; O -2.39 -2.57 0.19"}, "hops": [{"top_eV": 1.09, "neighbours_at_the_top_Å": "O 2.09, O 2.10, O 2.33, O 2.51, O 2.58, O 2.62", "next_site_eV": 0.85, "neighbours_there_Å": "O 2.09, O 2.18, O 2.20, O 2.44, O 2.66", "guest_moves_Å": 1.7, "film's_largest_move_Å": 1.5}, {"top_eV": 2.16, "neighbours_at_the_top_Å": "O 2.07, O 2.08, O 2.24, O 2.25, Mg 2.93", "next_site_eV": 1.53, "neighbours_there_Å": "O 2.00, O 2.07, O 2.30, O 2.31", "guest_moves_Å": 3.4, "film's_largest_move_Å": 1.8, "lesser_sites_passed": 2}, {"top_eV": 1.95, "neighbours_at_the_top_Å": "O 2.10, O 2.12, O 2.27, O 2.60, O 2.63", "next_site_eV": 0.74, "neighbours_there_Å": "O 2.12, O 2.17, O 2.19, O 2.21, O 2.53", "guest_moves_Å": 3.5, "film's_largest_move_Å": 1.5, "lesser_sites_passed": 2}, {"top_eV": 2.43, "neighbours_at_the_top_Å": "O 2.01, O 2.11, O 2.20", "next_site_eV": 1.22, "neighbours_there_Å": "O 2.23, O 2.26, O 2.32, O 2.42, O 2.47", "guest_moves_Å": 5.5, "film's_largest_move_Å": 1.1, "lesser_sites_passed": 4}, {"top_eV": 1.55, "neighbours_at_the_top_Å": "O 2.25, O 2.40, O 2.41, O 2.57, O 2.58, O 2.62, Al 2.70", "next_site_eV": 1.34, "neighbours_there_Å": "O 2.31, O 2.36, O 2.37, O 2.38, O 2.51", "guest_moves_Å": 0.6, "film's_largest_move_Å": 1.1, "lesser_sites_passed": 1}, {"top_eV": 1.57, "neighbours_at_the_top_Å": "O 2.12, O 2.13, O 2.30, O 2.45, O 2.55, Al 2.68", "next_site_eV": 1.13, "neighbours_there_Å": "O 2.12, O 2.16, O 2.25, O 2.31, O 2.54", "guest_moves_Å": 1.8, "film's_largest_move_Å": 1.9, "lesser_sites_passed": 1}], "film's_bonds_changed_at_the_end": {"broken": {"Al–O": 4}, "made": {"Al–O": 3}}, "lasting_change_in_the_film_eV": 0.0}}, "cell 2": {"search": "5 paths that a learned potential proposed, 249 pulls and 11 bands met 73 sites and 28 converged saddles, in 7,205 force calls, of which the last 3,660 gained little or nothing.", "r²SCAN": {"lowest_site": {"film's_bonds_changed": "none", "neighbours_Å": "O 2.29, O 2.32, O 2.39, O 2.50, O 2.68", "guest's_Bader_charge_e": 1.33, "cell's_moment_μB": 0, "lowest_empty_level": {"over_the_film's_valence_edge_eV": 2.54, "share_on_the_guest": 0.33}, "film's_strain_energy_eV": 2.04, "atoms_within_3.6_Å_of_the_guest_xyz": "O 1.40 1.81 0.21; O -1.15 0.31 -1.99; O -0.18 0.75 2.26; O 0.01 -2.08 -1.37; O 1.43 0.43 -2.23; O 2.49 -1.44 -0.30; O -2.78 1.06 0.15; Al -1.33 -1.45 -2.36; O 0.66 -2.71 1.32; Al 2.34 1.57 -1.34; Mg 1.81 1.35 2.21; Mg 1.76 -1.57 -2.16; Al -2.59 1.24 -1.57; Al 2.26 -2.04 1.45; Mg -3.26 -0.87 0.42; Al 0.34 -3.40 -0.26; O -2.38 -1.32 2.12; Al -1.34 -0.29 3.17; O -2.70 -1.83 -1.20; Al 0.16 0.67 -3.44; O 3.04 -0.32 1.78"}, "highest_top": {"distance_from_the_lowest_site_Å": 3.5, "film's_bonds_changed_since_then": {"broken": {"Al–O": 1, "Mg–O": 2}, "made": {"Mg–O": 2}}, "neighbours_Å": "O 2.01, O 2.06, O 2.10, O 2.44", "guest's_Bader_charge_e": 1.23, "cell's_moment_μB": 0, "film's_strain_energy_eV": 4.53, "atoms_within_3.6_Å_of_the_guest_xyz": "O 0.10 -0.76 1.85; O 0.23 -0.93 -1.82; O -1.30 1.60 -0.41; O 1.01 1.85 1.24; Al 1.21 0.53 2.35; Mg -1.73 -1.58 -1.47; Al -0.58 2.62 0.75; Al 1.39 0.22 -2.52; O 2.23 -2.03 -0.40; O 1.56 1.85 -1.92; O -2.72 -1.60 0.19; Al 0.93 -2.64 -1.63; Al -2.62 1.52 -1.56; O -2.74 -0.18 -2.28"}, "hops": [{"top_eV": 2.6, "neighbours_at_the_top_Å": "O 2.01, O 2.06, O 2.10, O 2.44", "next_site_eV": 1.88, "neighbours_there_Å": "O 2.20, O 2.23, O 2.29, O 2.34, O 2.37, Al 2.49, O 2.57, Mg 2.62", "guest_moves_Å": 5.1, "film's_largest_move_Å": 0.6, "lesser_sites_passed": 2}, {"top_eV": 2.51, "neighbours_at_the_top_Å": "O 2.15, O 2.15, O 2.19, O 2.31, Mg 2.59, Mg 3.22", "next_site_eV": 1.75, "neighbours_there_Å": "O 2.06, O 2.07, O 2.28, O 2.47, O 2.50", "guest_moves_Å": 2.6, "film's_largest_move_Å": 2.1}, {"top_eV": 2.35, "neighbours_at_the_top_Å": "O 2.10, O 2.19, O 2.19, O 2.41, Mg 2.83", "next_site_eV": 1.26, "neighbours_there_Å": "O 2.15, O 2.17, O 2.22, O 2.24, Mg 2.71", "guest_moves_Å": 2.6, "film's_largest_move_Å": 2.2, "lesser_sites_passed": 1}, {"top_eV": 2.0, "neighbours_at_the_top_Å": "O 2.05, O 2.13, O 2.36, O 2.39, Al 2.62, O 2.68", "next_site_eV": 0.0, "neighbours_there_Å": "O 2.29, O 2.32, O 2.39, O 2.50, O 2.68", "guest_moves_Å": 4.8, "film's_largest_move_Å": 0.7}], "film's_bonds_changed_at_the_end": "none", "lasting_change_in_the_film_eV": 0.0}}}, "run_times": ["further relaxations at one charge, in r²SCAN at the searches' cutoff, in our DFT code, 2 runs (106 atoms): 50 to 55 s each on one H100.", "a stretch of the search for hops, in r²SCAN at the searches' cutoff, in our DFT code, 7 runs (106 atoms): 231 to 682 s each on one H100.", "searches for saddles and their ends with a learned potential, and not DFT, 6 runs (106 atoms): 361 to 586 s each on one shared H100.", "saddles from proposed paths, in r²SCAN at the searches' cutoff, in our DFT code, 3 runs (106 atoms): 58 to 155 s each on one H100.", "bands that could complete a lower chain, in r²SCAN at the searches' cutoff, in our DFT code (106 atoms): 47 s on one H100.", "relaxations of the film with the guest taken out, in r²SCAN at the searches' cutoff, in our DFT code, 3 runs (105 atoms): 109 to 273 s each on 4 vCPUs (AMD EPYC 9755).", "single points in r²SCAN, with the search for lower states, in our DFT code, 8 runs (105 to 106 atoms): 42 to 351 s each on 8 vCPUs (AMD EPYC 9755).", "single points in r²SCAN, then r²SCAN+rVV10, then PBEsol, with the search for lower states, in our DFT code, 5 runs (106 atoms): 69 to 96 s each on 8 vCPUs (AMD EPYC 9755).", "single points in HSE06, then DD-PBE0, with the search for lower states, in our DFT code, 5 runs (106 atoms): 14 to 28 s each on one H100."]}